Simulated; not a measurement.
{"formula": "Rb2UCl6", "space_group": "C2/m", "property": "effective masses", "method": {"name": "r²SCAN+U without spin–orbit coupling or phonons, as the bare bands' conductivity masses, averaged over each edge's carriers at 300 K", "program": "The DFT code and BoltzTraP2 26.3.1"}, "notes": ["A carrier's mass is the harmonic mean over directions.", "The distance to the next band is the least at one k-point, among the states within 0.1 eV of the edge.", "A density-of-states mass is that of one band with both spins which would hold as many carriers.", "The moments are held in their order, which a real crystal may have lost at 300 K. Another order, even of nearly the same energy, can halve or double a heavy mass.", "Values are capped at 50 mₑ. A heavier mass is only rough, and the interpolation's noise can make it far too light.", "These masses can depend strongly on the U, and with the same U two codes differed by a quarter in one of our tests. Real carriers in such a crystal may hop as small polarons, which are left out.", "In reality an actinide's 5f bands are much changed by spin–orbit coupling and by correlation, which are left out, so the figures for any edge that is made of them are only a rough guide.", "Coordinates of k are in the reciprocal axes of the conventional cell.", "The remaining notes are on the crystal's structure and ground state.", "The ground state's moments on uranium are the spins alone, without the orbital moments that spin–orbit coupling brings. The real moments on uranium, and their order, may be quite different, or they may vanish.", "In our tests on UO₂, CeO₂ and CeF₃, the gap in r²SCAN+U was about 1 to 3 eV too narrow (against the measured gaps in Chen and Kaltsoyannis, J. Phys. Chem. C 126, 11426, 2022; Lukens et al., Chemical Science, 2023; and Itoh et al., Journal of Luminescence, 2009).", "With spin–orbit coupling a gap in r²SCAN+U is usually too narrow, so it needn't be nearer the real one than the gap without.", "r²SCAN+U can choose the wrong magnetic order, or give one to a crystal that really has none."], "caution": "Some of these results are doubtful; see the notes after them.", "structure": {"cell": {"a": 12.886, "b": 7.355, "c": 7.649, "beta": 125.59}, "sites": [["Rb", "4i", 0.2416, 0, 0.7363], ["U", "2a", 0, 0, 0], ["Cl", "4i", 0.2464, 0, 0.1785], ["Cl", "8j", 0.0365, 0.2485, 0.2782]], "relaxed_in": "r²SCAN+U (U = 1 eV on uranium)", "starting_structure": "a calculated one, made by putting other elements into a structure from the Materials Project or the Crystallography Open Database and relaxing it with the learned potential PET-OMat"}, "values": {"electron_mass_mₑ": 14, "electron_masses_by_direction_mₑ": {"along [10−1]": 11, "along b": 14, "at 21° from the normal to the ab plane": 19}, "electron_density_of_states_mass_mₑ": 5.9, "effective_density_of_conduction_states_at_300_K_per_cm3": 3.6e+20, "conduction_bottom_at": "zone-boundary point k = (1, 0, −0.5)", "distance_to_the_next_conduction_band_of_its_spin_eV": 0.01, "distance_to_the_conduction_bottom_of_the_other_spin_eV": 0.92, "hole_mass_mₑ": 25, "hole_masses_by_direction_mₑ": {"at 17° from a": 17, "along b": 21, "at 17° from the normal to the ab plane": "over 50"}, "hole_density_of_states_mass_mₑ": 7.8, "effective_density_of_valence_states_at_300_K_per_cm3": 5.5e+20, "valence_top_at": "zone-boundary point k = (0, 0, 0.5)", "distance_to_the_next_valence_band_of_its_spin_eV": 0.05, "distance_to_the_valence_top_of_the_other_spin_eV": 1.64}, "ground_state": {"method": "r²SCAN+U", "program": "dft", "energy_above_hull_meV_per_atom": 0, "magnetic_order": "ferromagnetic", "kind_of_order_is_decided_in_this_method": false}, "notes_on_the_results": {"notes": ["Holes, whose edge lies at the zone-boundary point k = (0, 0, 0.5): 16.9 mₑ at 17° from a, 20.9 along b and 68 at 17° from the normal to the ab plane, with a harmonic mean of 24.7. Their density-of-states mass, that of one band with both spins which would hold as many carriers as all their valleys do, is 7.83 mₑ. At the edge's own wavevector, the next band of its spin lies 0.21 eV lower. Among the states within 0.1 eV of the edge, that vertical distance falls to about 0.05 eV. The other spin's edge lies about 1.64 eV lower.", "The gap of these bands, 1.85 eV, is well under HSE06's, 3.22, so their edges may be other states than the real ones, or have other shapes.", "The remaining notes are on the crystal's structure and ground state.", "The magnetic order is undecided, since the lowest states are too close to rank with confidence. The spins lie 7.4 Å or more apart and hardly couple, so they would be paramagnetic at all but the lowest temperatures.", "The gap depends on the order: in r²SCAN+U and on the same k-points, another state, with opposed spins and no net moment, has a gap that is 0.09 eV wider."], "on_the_method": {"known_error": "We have no test on magnets or on bands as narrow as its electrons' and holes', whose masses depend strongly on the functional and the U, and whose real carriers often hop as small polarons."}}, "run_times": {"this_property": ["r²SCAN+U single point with band energies, 4 runs (9 atoms, 128 k-points, spin-polarised): from 31 s (bands at 320 k-points) to 60 s (bands at 213 k-points) on 16 vCPUs, summing to 2.7 min.", "BoltzTraP2, band interpolation and Boltzmann transport (9 atoms, 4 bands, 230 irreducible k-points): 3 s on 4 vCPUs (Intel Xeon).", "Together these used 43 vCPU-minutes."]}}